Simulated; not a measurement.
{"fragment": "RuH(PF3)", "formula": "RuPHF3", "face": "Ru(0001)", "about": "Part of a network of reactions for the thermal atomic layer deposition of Ru on itself. The slab was cut from the crystal at rev-vdW-DF2's lattice (a = 2.711, c = 4.276 Å), and is 6.4 Å thick, with its lowest 50% of atoms held. In rev-vdW-DF2's tests of this slab with Cl, CO and an adatom, a finer k-mesh than the energies' moved an energy of adsorption by up to 0.01 eV (0.5%), a wider cell (where the site was the same) by 0.01 eV (0.6%), and more held layers by 0.07 eV (3.3%), where the percentages are of those energies' mean size.", "method": "Plane-wave PAW DFT. rev-vdW-DF2 made the structures and vibrations, from starts that learned potentials proposed, and r²SCAN+rVV10, optB88-vdW and RPBE are single points on those structures. optB88-vdW is close kin to rev-vdW-DF2, so their agreement shows little, and RPBE has no dispersion, so it binds large fragments too weakly. A star marks what is adsorbed. Each fragment is alone in its cell on a clean face, where a film that grows is crowded and rough. Energies are electronic, with no zero-point energy unless they say so. The slab is Ru64, with its lowest 32 atoms held, in a cell of 1.02 nm² by 25 Å, with a dipole correction. Its k-mesh is 2×2 shifted for structures and 3×3 shifted for energies, which are extrapolated from a Gaussian smearing of 0.2 eV. Each energy had a search for lower electronic states. rev-vdW-DF2's also tested for a magnet, and the other methods have spin only where it found one. Free molecules and solids were relaxed in rev-vdW-DF2 too, in cells and meshes of their own, and each method has one cutoff for them and the slab. Atoms count as bonded within 1.22 times the sum of their covalent radii plus 0.1 Å, and hollows of different stacking aren't told apart. Wavenumbers are with the slab held still, so by the reduced mass the stretch of a bond to one of its atoms is too low, by up to about half where that atom is much the lighter.", "search": "The learned potential PET-MAD relaxed 112 starts, which were made by docking it at random sites. It then tried 96 changes to the lowest. Another learned potential relaxed 144 more starts. DFT relaxed 6 of the proposed structures.", "known_errors": ["Against 9 binding energies of H, O and small molecules on Ru, Rh and Ir, derived from measurements, the mean absolute error was 0.33 eV (29% of the mean size) in rev-vdW-DF2, 0.49 (43%) in r²SCAN+rVV10, 0.33 (29%) in optB88-vdW and 0.29 (25%) in RPBE. In rev-vdW-DF2, all of them were too strong. RPBE's error is mostly that of NH₃ and two alkanes, which it binds too weakly or not at all. In rev-vdW-DF2, 7 differences between them of over 0.2 eV (0.61 on average) were 25% off, and 100% had the right sign. So rev-vdW-DF2 missed our pass mark (0.2 eV and 25%, with differences under 50% off and 85% right in sign). Trends between faces are barely tested. No measured case had a halogen, a precursor or a large ligand, or was on Mo or a compound.", "In all 26 whole reactions that were checked against tabulated enthalpies (of metal halides, carbonyls and RuO₄), all four methods put the way from the gaseous precursor to the film too far uphill, by a mean 1.6 to 1.9 eV a molecule (47% to 57% of the mean size). Their spread doesn't show this error, and how it's shared among the steps is unknown.", "A random 75 early fragments were searched again, about three times as hard and from another seed. In rev-vdW-DF2 that found a state over 0.1 eV lower (3% of a mean formation energy) in 6 of them, by at most 0.8 eV. The larger ones among them had had about 50 to 65 starts on PET-MAD, where later ones have 112."], "first_starts_that_became_something_else_on_PET-MAD": {"RuH(PF2)F*": 11, "RuH(PF2)* + F*": 10, "Ru(PF2)F* + H*": 2, "RuH* + PF2* + F*": 1}, "formation_energy_eV": {"reaction": "Ru(solid) + 3 HF(g) + PH3(g) → RuH(PF3)* + 2.5 H2(g)", "rev-vdW-DF2": -2.27, "r²SCAN+rVV10": -2.81, "optB88-vdW": -2.43, "RPBE": -1.18, "range": "1.63 eV, 75% of their mean size (0.54 eV without RPBE)", "signs": "agree"}, "in_rev-vdW-DF2": {"bonded": "Ru to 3 Ru; P to 1 Ru; H to 1 Ru", "bonds_to_the_slab_Å": {"Ru1–Ru(s)": [2.37, 2.37, 2.54], "P3–Ru(s)": [2.17], "H6–Ru(s)": [1.84]}, "own_bonds_Å": {"F2–P3": 1.66, "P3–F4": 1.58, "P3–F5": 1.58, "Ru1–H6": 1.72}, "bader_charge_e": -0.19, "bader_charges_e": {"Ru1": 0.21, "F2": -0.8, "P3": 2.21, "F4": -0.8, "F5": -0.8, "H6": -0.2}, "work_function_eV": {"clean": 5.3, "with_it": 5.11}, "d_band_centre_of_the_bonded_atoms_when_clean_eV": -1.46, "largest_move_of_a_slab_atom_Å": 0.16, "wavenumbers_cm-1": "27 51 65 115 120 183 185 194 211 332 351 376 485 613 798 803 978 1440", "poses_and_their_eV_above_it_on_the_structures_mesh": [["Ru to 3 Ru; P to 1 Ru; H to 1 Ru", 0.0], ["Ru to 4 Ru; P to 1 Ru; H to 1 Ru", 0.31], ["Ru to 3 Ru; H to 1 Ru", 0.39], ["Ru to 3 Ru; H to 1 Ru", 0.41]], "structure_Å": "Ru1 0.00 0.00 1.80; F2 1.66 0.93 3.28; P3 2.82 1.63 2.31; F4 4.03 0.97 3.10; F5 2.81 3.00 3.11; H6 -1.49 -0.86 1.90; Ru(s) -1.61 -0.93 0.07; Ru(s) -0.16 1.61 0.06; Ru(s) 1.31 -0.95 0.06; Ru(s) 2.59 1.50 0.15"}, "notes_on_the_results": {"doubts": ["It has a ligand that touches its Ru only by another atom than the usual P, which is 3.30 Å away.", "It is 0.31 eV higher in rev-vdW-DF2 in the lowest pose found with no bond past the usual limit."]}, "run_times": ["a search for a fragment's poses with the learned potential PET-MAD (70 atoms): 738 s on 16 vCPUs (AMD EPYC).", "relaxations with a learned potential, and not DFT (70 atoms): 33 s on one shared H100.", "rev-vdW-DF2 relaxation of a slab, 7 runs (64 to 70 atoms): 29 to 265 s each on 16 vCPUs (AMD EPYC).", "rev-vdW-DF2 single point on a slab, with a search for lower electronic states, 3 runs (64 to 70 atoms): 18 to 319 s each on 16 vCPUs (AMD EPYC).", "r²SCAN+rVV10 single point on a slab, with a search for lower electronic states, 2 runs (64 to 70 atoms): 115 to 195 s each on 16 vCPUs (AMD EPYC).", "optB88-vdW single point on a slab, with a search for lower electronic states, 2 runs (64 to 70 atoms): 35 to 62 s each on 16 vCPUs (AMD EPYC, Intel Xeon).", "RPBE single point on a slab, with a search for lower electronic states, 2 runs (64 to 70 atoms): 31 to 149 s each on 16 vCPUs (AMD EPYC, Intel Xeon).", "rev-vdW-DF2 force constants of an adsorbate by finite differences in the DFT code (70 atoms): 461 s on 16 vCPUs (AMD EPYC)."]}